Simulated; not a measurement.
{"formula": "C22H16Cl2N6O4", "space_group": "P-1", "property": "Bader charges", "method": {"name": "r²SCAN+rVV10, with Bader's analysis of the density", "program": "our DFT code", "known_error": "In our tests on over 100 crystals, our DFT code's and VASP's mean charges of an element differed by 0.01 e in the median, and by about 0.3 e at most, in perchlorates, where our DFT code's match a calculation with all the electrons."}, "notes": ["Sites are numbered by element in the order of the structure's list, and are given only where an element's atoms differ by 0.05 e or more.", "A Bader charge is not an oxidation state: in a salt it's usually smaller, and in an alloy it also counts how the atoms share the space.", "Our own script averages the atoms' charges, and gives any maximum of the density on a bond between two like atoms of a non-metal or metalloid to those atoms."], "caution": "The crystal's structure or ground state is in some doubt; see the notes after the results.", "values": {"mean_charges_e": {"C": 0.46, "H": 0.19, "O": -1.19, "N": -1.32, "Cl": -0.19}, "charges_of_unlike_sites_e": {"C1": 1.02, "C2": 0.09, "C3": 0.73, "C4": 0.0, "C5": 0.96, "C6": -0.01, "C7": 0.06, "C8": 0.09, "C9": 0.97, "C10": 0.54, "C11": 0.59, "H1": 0.1, "H2": 0.15, "H3": 0.12, "H4": 0.13, "H5": 0.11, "H6": 0.64, "H7": 0.14, "H8": 0.1, "O1": -1.16, "O2": -1.22, "N1": -1.28, "N2": -1.35, "N3": -1.33}, "mean_basin_volumes_Å3": {"C": 9.4, "H": 5.2, "O": 16.6, "N": 18.5, "Cl": 27.3}}, "structure": {"cell": {"a": 3.742, "b": 10.765, "c": 13.521, "alpha": 105.92, "beta": 90.2, "gamma": 92.1}, "sites": [["C", "2i", 0.0693, 0.369, 0.4989], ["C", "2i", 0.1226, 0.5504, 0.417], ["C", "2i", 0.1924, 0.4252, 0.4132], ["C", "2i", 0.1945, 0.1304, 0.7625], ["C", "2i", 0.2252, 0.1043, 0.9371], ["C", "2i", 0.2436, 0.0771, 0.6581], ["C", "2i", 0.2933, 0.6005, 0.8877], ["C", "2i", 0.2698, 0.0557, 0.8292], ["C", "2i", 0.2889, 0.6246, 0.998], ["C", "2i", 0.3697, 0.9531, 0.6244], ["C", "2i", 0.3923, 0.931, 0.7888], ["H", "2i", 0.1491, 0.6756, 0.8661], ["H", "2i", 0.0988, 0.227, 0.7929], ["H", "2i", 0.1667, 0.5059, 0.8519], ["H", "2i", 0.1866, 0.1323, 0.6042], ["H", "2i", 0.4142, 0.9069, 0.5438], ["H", "2i", 0.415, 0.2564, 0.3429], ["H", "2i", 0.4557, 0.8714, 0.8389], ["H", "2i", 0.5669, 0.6014, 0.861], ["O", "2i", 0.1389, 0.2565, 0.4921], ["O", "2i", 0.3638, 0.3508, 0.3379], ["N", "2i", 0.1883, 0.1425, 0.0249], ["N", "2i", 0.2839, 0.6437, 0.0863], ["N", "2i", 0.4428, 0.8819, 0.6885], ["Cl", "2i", 0.2551, 0.6156, 0.32]], "relaxed_in": "r²SCAN+rVV10", "starting_structure": "a measured one from the Crystallography Open Database"}, "ground_state": {"method": "r²SCAN+rVV10", "program": "our DFT code", "energy_above_hull_meV_per_atom": 348, "magnetic_order": "none"}, "notes_on_the_results": {"notes": ["The remaining notes are on the crystal's structure and ground state.", "Its volume ends 6% smaller than in the measured structure from which it began. The calculation leaves out thermal and zero-point expansion.", "In our tests on crystals of molecules, so narrow a gap in r²SCAN+rVV10 was typically 25 to 40% narrower than HSE06's, which may itself be too narrow."]}, "run_times": {"this_property": ["Our DFT code, r²SCAN+rVV10 single point with Bader charges (50 atoms, 84 k-points): 24 s on 16 vCPUs (AMD EPYC)."]}}